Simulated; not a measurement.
{"formula": "C6H8ClNO3", "space_group": "P2_1/c", "property": "spin–orbit splittings at the band edges", "method": {"name": "r²SCAN with spin–orbit coupling", "program": "dft", "known_error": "In our tests on 11 semiconductors with no atom heavier than tellurium, r²SCAN's split-off energies were typically 5% under the measured ones (in Carrier and Wei, arXiv:cond-mat/0403409), while its gaps are usually too narrow, and its spin splittings have had only one test against measurement (Sakano et al., arXiv:1205.3005)."}, "notes": ["The bands, and so the gap, were made self-consistent with spin–orbit coupling, with no atom moved.", "The crystal has an inversion, which with time reversal keeps every level twofold, so no band's spins are split.", "Coordinates of k are in the reciprocal axes of the conventional cell.", "The remaining notes are on the crystal's structure and ground state.", "In a crystal of molecules, the gap in r²SCAN+rVV10 was typically 35 to 45% narrower than by G₀W₀ in our tests."], "structure": {"cell": {"a": 6.767, "b": 8.31, "c": 14.349, "beta": 109.99}, "sites": [["C", "4e", 0.0027, 0.1028, 0.1903], ["C", "4e", 0.0594, 0.2034, 0.0459], ["C", "4e", 0.1187, 0.1015, 0.1268], ["C", "4e", 0.1702, 0.704, 0.3288], ["C", "4e", 0.1692, 0.2212, 0.9721], ["C", "4e", 0.2248, 0.6982, 0.9117], ["H", "4e", 0.0473, 0.0264, 0.2552], ["H", "4e", 0.1542, 0.6284, 0.0333], ["H", "4e", 0.2626, 0.7068, 0.2803], ["H", "4e", 0.2538, 0.024, 0.139], ["H", "4e", 0.3571, 0.6163, 0.9315], ["H", "4e", 0.3891, 0.1348, 0.9307], ["H", "4e", 0.4329, 0.1121, 0.7889], ["H", "4e", 0.4912, 0.7248, 0.1551], ["O", "4e", 0.1089, 0.1789, 0.4064], ["O", "4e", 0.3248, 0.1203, 0.9863], ["O", "4e", 0.4921, 0.1597, 0.8553], ["N", "4e", 0.1096, 0.7016, 0.9708], ["Cl", "4e", 0.3836, 0.4887, 0.1487]], "relaxed_in": "r²SCAN+rVV10", "starting_structure": "a measured one from the Crystallography Open Database"}, "values": {"r²SCAN_gap_without_the_coupling_eV": 3.24, "r²SCAN_gap_with_the_coupling_eV": 3.23, "valence_top_at": "Γ", "conduction_bottom_at": "near k = (0, 0.5, 0.08)", "valence_spin_splitting_meV": 0, "valence_spin_splitting_coefficient_α_eV_Å": 0, "conduction_spin_splitting_meV": 0, "conduction_spin_splitting_coefficient_α_eV_Å": 0}, "ground_state": {"method": "r²SCAN+rVV10", "program": "dft", "energy_above_hull_meV_per_atom": 169, "magnetic_order": "none"}, "notes_on_the_results": {"notes": ["Without the coupling, neither edge is a threefold level that lies clear of the other bands, so no split-off energy is given.", "The remaining notes are on the crystal's structure and ground state.", "Its volume ends 6% smaller than in the measured structure from which it began. The calculation leaves out thermal and zero-point expansion."]}, "run_times": {"this_property": ["r²SCAN single point, 2 runs (76 atoms): 16 s (18 k-points) and 39 s (60 k-points) on 16 vCPUs (Intel Xeon).", "r²SCAN single point with band energies, 3 runs (76 atoms, 18 k-points): from 27 s (bands at 15 k-points) to 47 s (bands at 60 k-points) on 16 vCPUs (Intel Xeon), summing to 1.9 min.", "r²SCAN+SOC single point with band energies (76 atoms, 18 k-points, with a search for the band edges over many further k-points): 57 s on 16 vCPUs (Intel Xeon).", "Together these used 61 vCPU-minutes."]}}